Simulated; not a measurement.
{"formula": "CaCu2F8", "space_group": "I422", "property": "lattice thermal conductivity", "of": {"temperature_K": 300}, "method": {"name": "harmonic phonons by finite displacements in r²SCAN", "program": "Our DFT code for the forces and phonopy 4.13 for the interpolation, with our own scripts for the force constants and sums", "known_error": "In our tests of r²SCAN, 11 of 136 crystals with a measured structure had an imaginary mode, and in 7 crystals whose lowest mode was at 20i to 73i cm⁻¹, VASP's lay within 9 cm⁻¹ of it."}, "notes": ["Wavevectors q are in the reciprocal axes of the conventional cell.", "The remaining notes are on the crystal's structure and ground state.", "In our tests on oxides and fluorides of Cu or Ag that is beyond divalent, the gap in r²SCAN was typically 45 to 65% narrower than HSE06's, which may itself be too wide."], "structure": {"cell": {"a": 5.328, "c": 10.213}, "sites": [["Ca", "2a", 0, 0, 0], ["Cu", "4d", 0, 0.5, 0.25], ["F", "16k", 0.1607, 0.327, 0.8698]], "relaxed_in": "r²SCAN", "starting_structure": "a calculated one from the Alexandria database"}, "values": {"conductivity_W_per_m_K": null}, "ground_state": {"method": "r²SCAN", "program": "our DFT code", "energy_above_hull_meV_per_atom": 75, "magnetic_order": "none"}, "notes_on_the_results": {"notes": ["No conductivity was calculated, since the Boltzmann equation needs every phonon to be real.", "There are imaginary modes at 1 of the 4 wavevectors that were calculated. The lowest calculated mode is 34i cm⁻¹ at the zone-boundary point q = (0, 0, 1). It has 90% of its kinetic energy on F. F moves furthest. So the crystal would distort at 0 K, unless zero-point motion prevents it. Heat can make such a structure stable, which harmonic phonons can't show.", "The remaining notes are on the crystal's structure and ground state.", "The crystal's relaxation began in space group I222 with 11 atoms in the primitive cell, and ended within 0.03 Å of the higher symmetry of space group I422."]}, "run_times": {"this_property": ["Our DFT code, r²SCAN single point (11 atoms, 6×6×6 k-mesh): 17 s on 4 vCPUs (AMD EPYC).", "Our DFT code, r²SCAN single point, 41 runs: from 9 s (11 atoms, 6×6×6 k-mesh) to 27 s (22 atoms, 108 k-points) on 16 vCPUs (AMD EPYC), summing to 11 min.", "Our DFT code, r²SCAN DFPT permittivity and Born charges with their ground state (11 atoms, 5×5×5 k-mesh, further k-points of its own for the field's response): 15 s on 16 vCPUs (AMD EPYC).", "phonopy, phonon spectrum and thermal properties from given force constants (11 atoms): 4 s on 4 vCPUs (AMD EPYC).", "phonopy, phonon density of states from given force constants (11 atoms): 2 s on 4 vCPUs (AMD EPYC).", "Together these used 3.1 vCPU-hours."]}}